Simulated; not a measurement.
{"material": "amorphous Zr₇₆Y₂₄ oxide", "family": "amorphous high-κ oxides", "design": {"base": "Zr", "second": "Y", "second_percent": 24, "third": null, "third_percent": 0, "fourth": null, "fourth_percent": 0, "nitrogen": 0}, "nominal_atomic_percent": {"O": 65.28, "Y": 8.33, "Zr": 26.39}, "method": "One cell of this glass, which learned potentials quenched from the melt and DFT then relaxed. One cell's values scatter about the glass's. Springs kept the hot anions from pairing. So fast a quench leaves more disorder than a real glass has, and the composition may really crystallise or unmix. VASP then calculated the cells in r²SCAN+rVV10 at one k-point, without spin. A cell counts as relaxed if no force is over 0.15 eV/Å. A learned potential proposes how the ions follow a strain or a field, and directions in which it slides are pinned. That can leave one cell's modulus a fifth too high. The moduli are Voigt's averages, an upper bound. Neighbours are counted within 1.32 times the cation's usual distance to its three nearest anions, and their means are over the cations. The mean bond length averages each kind of bond's median. The formation energy is from the elements' crystals and molecules, whose runs had their own cutoff and k-meshes, with no correction. The electrons' responses are plain r²SCAN's. The spectrum is of independent electrons on a finer mesh, with the empty bands raised by HSE06's shift. Tauc's line is fitted where α is 30,000 to 200,000 per cm, and no gap is given where it ends well below the cells' lowest transitions. The index is at 633 nm, from ε∞ in a finite field, with that spectrum's dispersion.", "check_against_measurements": {"summary": "Against measurements on dense films and bulk glasses of oxides and oxynitrides, this method's mean error, and its root-mean-square error in a change, were: density 1% low and 5% (45 cases); Young's modulus 18% low and 21% (29 cases); index 1% high and 3% (34 cases); dielectric constant κ 3% low and 37% (76 cases); Tauc gap 13% low and 23% (31 cases, and 1 with no value). Over amorphous materials of all sorts, they were 1% high and 2% for 50 bond lengths, and 1% high and 13% for 53 coordination numbers. No formation energy or thermal conductivity was compared.", "properties": {"density": {"bar": "met", "least_change_taken_as_resolved": "12%"}, "Young's modulus": {"bar": "missed, with an error in a change of 21% (23% among films), against a bar of 11% and 64% for predicting no change", "least_change_taken_as_resolved": "26%"}, "refractive index": {"bar": "missed, with an error in a change of 4.1% among films, against a bar of 3.5% and 19% for predicting no change", "least_change_taken_as_resolved": "7%"}, "dielectric constant κ": {"bar": "missed, with an error in a change of 37% (45% among films), against a bar of 15% and 90% for predicting no change", "least_change_taken_as_resolved": "57%"}, "Tauc gap": {"bar": "missed, with an error in a change of 23%, against a bar of 9% and 39% for predicting no change", "least_change_taken_as_resolved": "26%"}, "mean bond length": {"bar": "missed, with an error in a change of 2.7% among films, against a bar of 2% and 22% for predicting no change", "least_change_taken_as_resolved": "4%"}, "mean coordination number": {"bar": "missed, with an error in a change of 13% (15% among films), against a bar of 10% and 69% for predicting no change", "least_change_taken_as_resolved": "17%"}}}, "known_limit": "In the comparison with measurements, five of nine films with much La or Zr had a calculated κ of 1.6 to 1.8 times the measured one, though two of LaLuO₃ had a third too little. So a rise in κ that comes from adding either may not be real.", "atoms_in_the_cell": {"O": 64, "Y": 8, "Zr": 26}, "density_g_per_cm3": 5.126, "youngs_modulus_gpa": 120.571, "mean_coordination": 6.412, "mean_bond_length_angstrom": 2.165, "formation_energy_ev_per_atom": -3.681, "static_dielectric_constant": 19.088, "refractive_index": 2.083, "tauc_gap_ev": 5.124, "bulk_modulus_gpa": 121.243, "shear_modulus_gpa": 45.183, "electronic_dielectric_constant": 4.197, "hse06_gap_between_levels_at_gamma_ev": 4.732, "failures": [], "structure_from_the_learned_potential": {"cubic_cell_side_angstrom": 11.01, "positions_angstrom": {"O": [[1.686, 7.388, 0.817], [9.284, 4.629, 8.378], [7.584, 8.508, 6.046], [2.545, 2.918, 2.17], [2.298, 7.57, 6.483], [10.963, 6.231, 3.315], [6.27, 0.33, 2.636], [1.895, 8.301, 3.81], [0.056, 5.098, 5.898], [6.932, 0.32, 6.238], [6.759, 2.356, 4.324], [9.835, 9.564, 3.045], [0.294, 9.968, 10.643], [3.018, 0.358, 0.723], [8.332, 6.295, 4.52], [9.4, 7.434, 7.848], [5.862, 6.834, 0.182], [9.059, 2.868, 6.254], [8.988, 6.592, 1.699], [8.597, 3.824, 0.83], [7.514, 1.483, 8.708], [3.95, 1.996, 4.277], [2.638, 5.54, 3.947], [3.804, 10.462, 3.452], [9.898, 10.842, 5.776], [9.015, 3.649, 3.326], [6.128, 7.604, 8.608], [5.69, 5.028, 4.246], [2.328, 2.051, 9.82], [8.747, 9.452, 0.06], [3.449, 6.92, 9.206], [3.219, 4.894, 6.758], [3.892, 8.621, 1.228], [6.213, 9.408, 0.348], [4.051, 1.898, 7.935], [7.105, 4.721, 9.763], [0.11, 1.731, 0.332], [8.281, 1.091, 0.436], [1.311, 0.944, 4.3], [10.964, 9.685, 8.002], [10.055, 1.944, 8.438], [4.761, 4.569, 8.774], [10.637, 8.152, 5.186], [5.826, 9.544, 4.535], [2.288, 10.949, 8.155], [1.426, 2.559, 7.196], [3.999, 5.442, 1.748], [8.706, 7.04, 10.158], [1.062, 4.662, 8.763], [5.536, 3.383, 1.777], [1.842, 9.948, 5.872], [5.43, 10.127, 8.886], [1.115, 10.495, 2.259], [6.618, 5.645, 6.789], [4.389, 10.614, 6.187], [4.474, 7.752, 3.529], [4.866, 7.927, 6.321], [0.761, 7.628, 9.242], [0.491, 4.761, 0.605], [5.544, 1.151, 10.543], [7.18, 8.175, 2.67], [2.95, 4.43, 10.494], [8.379, 9.995, 8.352], [3.076, 9.44, 9.814]], "Y": [[7.392, 2.371, 2.158], [0.596, 0.776, 9.236], [10.031, 10.891, 1.204], [8.561, 3.088, 9.829], [6.338, 7.169, 4.69], [5.221, 4.707, 10.962], [7.745, 4.194, 5.071], [2.648, 1.056, 6.223]], "Zr": [[1.617, 3.077, 0.437], [9.423, 7.541, 3.478], [2.976, 3.61, 8.361], [4.317, 4.054, 3.264], [10.781, 3.772, 7.303], [5.662, 0.703, 4.574], [7.585, 7.741, 0.671], [8.664, 1.095, 7.024], [3.932, 0.623, 9.535], [9.895, 8.595, 9.523], [5.491, 9.451, 2.429], [9.401, 8.982, 6.592], [1.203, 6.429, 5.081], [4.865, 8.298, 10.059], [7.159, 0.02, 10.094], [3.574, 8.973, 5.038], [7.833, 6.051, 8.474], [2.64, 0.967, 2.78], [1.84, 8.933, 7.96], [2.104, 9.532, 0.652], [9.866, 4.804, 1.961], [1.64, 6.056, 10.164], [4.618, 6.066, 7.485], [0.454, 10.061, 4.301], [6.102, 9.562, 6.976], [2.937, 6.948, 2.431]]}}, "structure_relaxed_by_dft": {"cubic_cell_side_angstrom": 10.999, "positions_angstrom": {"O": [[1.68, 7.387, 0.813], [9.271, 4.624, 8.368], [7.587, 8.478, 6.039], [2.529, 2.916, 2.175], [2.308, 7.562, 6.468], [10.955, 6.232, 3.303], [6.261, 0.326, 2.64], [1.893, 8.293, 3.802], [0.053, 5.095, 5.894], [6.931, 0.31, 6.23], [6.748, 2.35, 4.33], [9.815, 9.568, 3.041], [0.292, 9.971, 10.627], [3.01, 0.362, 0.71], [8.321, 6.271, 4.493], [9.41, 7.42, 7.831], [5.86, 6.825, 0.201], [9.051, 2.867, 6.24], [9.003, 6.599, 1.678], [8.567, 3.837, 0.847], [7.507, 1.483, 8.698], [3.944, 1.991, 4.268], [2.641, 5.531, 3.945], [3.808, 10.444, 3.446], [9.894, 10.833, 5.764], [9.007, 3.639, 3.338], [6.13, 7.586, 8.61], [5.662, 5.022, 4.253], [2.334, 2.051, 9.808], [8.739, 9.454, 0.05], [3.447, 6.913, 9.193], [3.204, 4.894, 6.754], [3.885, 8.605, 1.23], [6.207, 9.403, 0.351], [4.05, 1.895, 7.922], [7.097, 4.722, 9.751], [0.104, 1.745, 0.319], [8.268, 1.099, 0.43], [1.312, 0.94, 4.289], [10.948, 9.687, 7.991], [10.034, 1.943, 8.429], [4.766, 4.552, 8.758], [10.626, 8.138, 5.174], [5.838, 9.525, 4.545], [2.298, 10.93, 8.145], [1.412, 2.529, 7.207], [3.972, 5.432, 1.734], [8.706, 7.037, 10.141], [1.046, 4.642, 8.77], [5.524, 3.384, 1.788], [1.837, 9.94, 5.869], [5.417, 10.11, 8.883], [1.118, 10.482, 2.249], [6.612, 5.644, 6.78], [4.387, 10.607, 6.176], [4.478, 7.744, 3.531], [4.861, 7.925, 6.331], [0.765, 7.628, 9.234], [0.491, 4.765, 0.606], [5.542, 1.172, 10.528], [7.188, 8.161, 2.678], [2.949, 4.431, 10.472], [8.338, 9.972, 8.322], [3.071, 9.419, 9.811]], "Y": [[7.379, 2.372, 2.168], [0.599, 0.785, 9.207], [10.014, 10.892, 1.208], [8.549, 3.088, 9.837], [6.33, 7.146, 4.688], [5.223, 4.694, 10.962], [7.718, 4.186, 5.078], [2.644, 1.059, 6.205]], "Zr": [[1.618, 3.08, 0.43], [9.396, 7.546, 3.466], [2.983, 3.602, 8.351], [4.28, 4.05, 3.273], [10.767, 3.763, 7.297], [5.654, 0.69, 4.581], [7.589, 7.74, 0.669], [8.66, 1.099, 7.009], [3.924, 0.619, 9.534], [9.894, 8.591, 9.509], [5.496, 9.438, 2.435], [9.396, 8.977, 6.584], [1.198, 6.417, 5.064], [4.861, 8.282, 10.059], [7.145, 0.022, 10.076], [3.574, 8.965, 5.039], [7.835, 6.051, 8.457], [2.645, 0.964, 2.769], [1.848, 8.918, 7.942], [2.091, 9.51, 0.644], [9.863, 4.8, 1.978], [1.636, 6.046, 10.158], [4.617, 6.058, 7.484], [0.465, 10.045, 4.289], [6.11, 9.544, 6.973], [2.941, 6.952, 2.423]]}}, "run_times": ["melt and quench on the learned potential PET-MAD-S 1.6 (with VASP's single points, to correct its pressure), 6 runs (98 atoms): 3,206 to 6,811 s each on 4 vCPUs (Intel Xeon).", "r²SCAN+rVV10 relaxation in VASP, 6 runs (98 atoms): 372 to 3,156 s each on 16 vCPUs (AMD EPYC, Intel Xeon).", "r²SCAN response to a field in VASP, 4 runs (98 atoms): 1,116 to 2,721 s each on 16 vCPUs (AMD EPYC, Intel Xeon).", "r²SCAN+rVV10 force constants in VASP, 4 runs (98 atoms): 499 to 689 s each on 16 vCPUs (AMD EPYC, Intel Xeon).", "r²SCAN+rVV10 elastic constants in VASP, 6 runs (98 atoms): 729 to 1,443 s each on 16 vCPUs (AMD EPYC, Intel Xeon).", "HSE06 levels in VASP, 4 runs (98 atoms): 281 to 346 s each on 16 vCPUs (AMD EPYC).", "r²SCAN optical spectrum in VASP, 4 runs (98 atoms): 535 to 1,282 s each on 16 vCPUs (AMD EPYC, Intel Xeon)."]}